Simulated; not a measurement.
{"formula": "FeWO4", "space_group": "P2/c", "property": "relaxed structure and ground state", "method": {"name": "LAK", "program": "VASP 6.6.1", "in_general": "The crystal is relaxed with density functional theory in VASP, a plane-wave PAW code, using LAK, a meta-GGA functional, with spin. DFT starts from a learned potential's guess (PET-MAD or PET-OMat) where that lies near the starting structure, and from the starting structure too where the guess goes far. A few collinear magnetic orders are tried wherever a moment survives, and the relaxation keeps the starting symmetry unless such an order lowers it. All this is at 0 K, for perfectly ordered crystals, without zero-point energy, spin–orbit coupling, a Hubbard U or long-range dispersion forces. VASP gives the energies, forces and stresses, and our own optimiser moves the atoms and the cell, with the stress corrected for the finite cutoff."}, "caution": "Some of these results are doubtful; see the notes after them.", "structure": {"cell": {"a": 4.747, "b": 5.752, "c": 5.011, "beta": 89.68}, "sites": [["Fe", "2e", 0, 0.1712, 0.25], ["W", "2f", 0.5, 0.6819, 0.25], ["O", "4g", 0.2457, 0.1243, 0.6048], ["O", "4g", 0.2853, 0.3912, 0.0656]], "relaxed_in": "LAK", "starting_structure": "a measured one from the Crystallography Open Database", "before_relaxation": {"space_group": "P2/c", "cell": {"a": 4.73, "b": 5.703, "c": 4.952, "beta": 90}, "sites": [["Fe", "2e", 0, 0.1744, 0.25], ["W", "2f", 0.5, 0.6799, 0.25], ["O", "4g", 0.2462, 0.1256, 0.6096], ["O", "4g", 0.2841, 0.395, 0.066]]}}, "values": {"volume_Å3_per_atom": 11.4, "density_g_per_cm3": 7.37, "formation_energy_eV_per_atom": -2.157, "band_gap_eV": 0.75, "least_direct_gap_eV": 0.84, "magnetic_order": "antiferromagnetic", "net_spin_moment_μB_per_formula_unit": 0.0, "largest_atomic_spin_moment_μB": 3.42}, "measured": ["Measured at an unlisted temperature: a = 4.730 Å, b = 5.703 Å, c = 4.952 Å and β = 90.00° (Zeitschrift für Kristallographie 124, 192, 1967; COD 9008124). The relaxed volume is 2.4% larger. In the measured cell, the relaxed fractional coordinates put every atom within 0.03 Å of its measured place."], "notes_on_the_results": {"notes": ["Relaxed FeWO₄: space group P2/c, 12 atoms in the primitive cell, 11.40 Å³ per atom, 7.37 g/cm³", "Neighbours: Fe has 6 O (2 at 2.07, 2 at 2.15 and 2 at 2.18 Å) [FeO₆ octahedron, angles 78 to 105°]. W has 6 O (2 at 1.80, 2 at 1.92 and 2 at 2.17 Å) [WO₆ octahedron, uneven bonds, angles 74 to 103°]. O1 has 1 W at 1.80 Å and 2 Fe at 2.15 and 2.18 Å. O2 has 2 W at 1.92 and 2.17 Å and 1 Fe at 2.07 Å. The shortest Fe–Fe distance is 3.19 Å, W–W 3.26 Å and Fe–W 3.54 Å.", "Formation energy: −2.157 eV per atom, from ferromagnetic bcc Fe (space group Im-3m), bcc W (space group Im-3m) and O₂ molecules.", "Magnetism: antiferromagnetic, with no net moment. Spins are opposed in all of the Fe–Fe pairs at 3.19 Å and in all at 4.54 Å. The spins form alternating (001) layers, 2.5 Å apart. The moments within atomic spheres, whose radii are about 0.4 of each atom's shortest bond and so grow with it, are Fe ±3.42, O2 ±0.03 μB.", "This is the lowest state found from 13 collinear starts. On the structure to which parallel spins first relaxed, rougher runs with fewer k-points give the states these energies in meV per Fe, by the share of Fe–Fe pairs that are opposed: none at 3.20 Å, none at 4.49 Å and all at 4.75 Å, −28; none at 3.20 Å, all at 4.49 Å and none at 4.75 Å, −25; half at 3.20 Å, half at 4.49 Å and none at 4.75 Å, −15.2; none at 3.20 Å, all at 4.49 Å and all at 4.75 Å, −6.8; all at 3.20 Å, all at 4.49 Å and all at 4.75 Å, −5.2; parallel, 0; this order (all at 3.20 Å, all at 4.49 Å and none at 4.75 Å), +10.4. With each relaxed and with the full k-points, this state lies 5.3 meV per Fe below parallel spins. The order that is lowest in the list was relaxed too, and ended clearly higher. The list leaves out further states, from −4.8 up.", "Parallel spins gain 7.6 meV per Fe by a distortion that changes the crystal's symmetry, to which an opposed order led, and the comparison allows for that.", "That distortion strains the crystal by up to 2.6% and shifts atoms by up to 0.06 Å, which is averaged out in the structure above. Before that averaging, Fe has 6 O at 2.01 to 2.26 Å.", "The list's differences are far larger than the final runs', so its states probably have other fillings of the orbitals, and those differences aren't couplings of the spins.", "Band gap (LAK): 0.75 eV, indirect, from the zone-boundary point k = (0.5, 0, 0.5) to the zone-boundary point k = (0, 0.5, 0). The least direct gap is 0.84 eV, at a point near k = (0.41, 0.27, −0.26). Here k is in the reciprocal axes of the conventional cell."]}, "run_times": {"this_calculation": ["VASP, LAK single point, 8 runs (12 atoms, light settings): from 2.6 min (72 k-points) to 63 min (72 k-points, spin-polarised) on 4 vCPUs (Intel Xeon), summing to 1.8 h.", "VASP, LAK single point, 19 runs (spin-polarised): from 5.5 min (24 atoms, 36 k-points, light settings) to 29 min (24 atoms, 72 k-points) on 16 vCPUs, summing to 4.5 h.", "The learned potential PET-OMat, finite-difference Hessian to precondition DFT's relaxation, 6 runs: from 7 s (12 atoms) to 12 s (24 atoms) on 4 vCPUs (AMD EPYC), summing to 61 s.", "VASP, LAK relaxation, 3 runs (spin-polarised): from 16 min (12 atoms, 144 k-points, 3 steps) to 38 min (24 atoms, 36 k-points, 4 steps) on 16 vCPUs (AMD EPYC), summing to 75 min.", "VASP, LAK relaxation, 3 runs (24 atoms, 45 k-points, spin-polarised): from 22 min (3 steps) to 69 min (7 steps) on 32 vCPUs (AMD EPYC), summing to 2.2 h.", "VASP, LAK single point with band energies (12 atoms, 144 k-points, bands at 544 k-points, spin-polarised): 44 min on 16 vCPUs (AMD EPYC).", "Together these used 180 vCPU-hours."]}}